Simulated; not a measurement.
{"material": "amorphous Zr₇₃Ta₂₀Fe₇", "nominal_atomic_percent": {"Fe": 7.0, "Ta": 20.0, "Zr": 73.0}, "how_its_cells_were_made": "The learned potential PET-OMat-S 1.0 cooled 6 melts of about 100 atoms (starting temperature 2100 to 2500 K) at 16 to 59 K/ps, with its pressure corrected to DFT's, to 45% of their starting temperature, and then to 300 K in a few ps. VASP, in r²SCAN at one k-point, with collinear spin from a ferromagnetic start, then relaxed each glass's atoms and volume at 0 K. So fast a quench leaves more disorder than a real glass has, and the composition may really crystallise or unmix.", "cell": "Number 4 of 6. One cell's values scatter about the glass's.", "atoms_in_the_cell": {"Fe": 7, "Ta": 20, "Zr": 73}, "structure": {"method": "A learned potential's quench, relaxed in r²SCAN by VASP.", "cubic_cell_side_angstrom": 12.889, "positions_angstrom": {"Fe": [[4.93, 9.12, 2.13], [5.71, 4.72, 7.82], [12.03, 2.39, 5.98], [12.12, 9.35, 8.36], [10.36, 0.47, 10.87], [9.63, 7.35, 1.82], [12.84, 3.91, 4.05]], "Ta": [[3.46, 9.1, 6.84], [12.67, 12.6, 6.0], [12.2, 4.28, 12.44], [1.21, 9.94, 5.42], [3.41, 7.37, 4.64], [9.91, 9.3, 0.05], [0.38, 8.75, 10.45], [11.4, 4.96, 2.09], [1.33, 1.91, 4.85], [4.0, 11.25, 1.28], [5.83, 0.69, 1.27], [6.07, 10.32, 6.49], [3.22, 0.85, 0.38], [9.04, 1.25, 9.0], [10.29, 3.08, 10.63], [6.61, 5.83, 0.18], [7.28, 8.23, 1.59], [11.83, 1.22, 8.42], [5.08, 2.43, 11.96], [2.54, 4.51, 4.29]], "Zr": [[2.41, 10.87, 11.56], [5.09, 8.77, 12.37], [5.42, 5.15, 4.73], [11.63, 1.03, 3.37], [7.25, 3.19, 1.1], [12.12, 11.5, 10.76], [1.12, 11.01, 8.31], [5.86, 7.27, 7.12], [12.75, 1.5, 11.55], [3.93, 0.88, 3.42], [4.14, 3.48, 1.93], [7.19, 10.91, 0.38], [2.88, 12.54, 6.1], [7.87, 1.09, 11.83], [9.28, 10.29, 2.52], [11.82, 8.06, 2.74], [12.09, 7.12, 12.77], [2.67, 0.74, 10.36], [0.73, 6.87, 4.72], [4.07, 5.38, 12.23], [1.58, 12.07, 3.45], [5.33, 12.19, 11.33], [10.71, 6.85, 7.39], [1.44, 5.69, 1.72], [8.34, 6.08, 8.99], [7.23, 3.84, 10.53], [8.86, 11.19, 5.41], [10.43, 12.29, 0.42], [4.13, 11.45, 8.64], [7.24, 2.85, 7.21], [2.17, 3.41, 12.26], [0.42, 4.45, 6.7], [0.92, 7.62, 7.64], [3.73, 3.82, 9.49], [1.96, 9.12, 2.46], [6.17, 9.4, 9.45], [2.29, 7.96, 12.66], [8.52, 8.98, 7.54], [0.22, 3.6, 9.58], [10.25, 3.78, 7.63], [8.93, 8.12, 4.51], [12.62, 10.04, 0.47], [6.16, 0.22, 5.86], [10.81, 5.76, 4.73], [0.88, 2.64, 1.9], [0.71, 12.57, 0.78], [1.71, 1.76, 7.72], [7.95, 7.94, 11.58], [10.63, 11.48, 8.11], [7.35, 11.97, 8.33], [3.25, 5.64, 7.07], [5.45, 1.43, 9.08], [11.19, 5.85, 10.12], [8.8, 11.16, 10.7], [10.44, 2.41, 0.76], [4.46, 6.63, 2.03], [9.41, 5.43, 12.68], [6.05, 8.25, 4.36], [5.5, 6.41, 10.02], [6.73, 2.44, 4.08], [10.36, 8.68, 10.01], [8.16, 5.43, 5.96], [1.47, 6.02, 10.52], [8.6, 0.45, 2.74], [11.4, 9.19, 5.89], [8.11, 5.49, 2.81], [3.98, 10.54, 4.29], [4.22, 2.7, 6.17], [9.68, 1.01, 6.1], [6.49, 11.23, 3.25], [9.77, 3.22, 4.05], [11.82, 10.99, 3.61], [3.2, 8.39, 9.65]]}}, "density": {"method": "The volume that VASP's r²SCAN gave after the learned potential's quench.", "known_error": "Against 31 measured amorphous metals it was 3% high on average, and its root-mean-square error in a change was 9%.", "g_per_cm3": 8.27}}